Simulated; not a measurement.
{"formula": "Cs2NaFeCl6", "space_group": "Fm-3m", "property": "the optical frequencies, with the atoms that move in each", "method": {"name": "lattice dynamics at Γ, starting from the crystal as relaxed in r²SCAN+rVV10", "program": "our DFT code", "run_in": "r²SCAN+rVV10", "as_run": ["Our DFT code calculated the vibrations at Γ from displacements in r²SCAN+rVV10, for the relaxed crystal, in its magnetic order and averaged over that order's domains."], "in_general": "The harmonic frequencies at the zone centre of the primitive cell are calculated in the ground state's own method and magnetic order, for a metal or an insulator. They leave out the longitudinal shift, anharmonicity and the rest of the zone, so they can't show that a crystal is stable. Against 15 or more crystals' measurements, r²SCAN's and HSE06's highest frequency was typically 2 or 3% off, more if soft. Our DFT code gives the force constants, or VASP the forces on displaced atoms, from which our own scripts take them. The scripts impose the crystal's symmetry and the acoustic sum rule, and find the modes."}, "notes": ["Our DFT code calculated the vibrations at Γ from displacements in r²SCAN+rVV10, for the relaxed crystal, in its magnetic order and averaged over that order's domains."], "structure": {"cell": {"a": 10.255}, "sites": [["Cs", "8c", 0.25, 0.25, 0.25], ["Na", "4a", 0, 0, 0], ["Fe", "4b", 0.5, 0.5, 0.5], ["Cl", "24e", 0.2666, 0, 0]], "relaxed_in": "r²SCAN+rVV10", "starting_structure": "a measured one from the Crystallography Open Database"}, "values": {"lowest_optical_vibration_at_Γ_in_cm⁻¹": 56, "highest_vibration_at_Γ_without_the_longitudinal_shift_in_cm⁻¹": 295}, "notes_on_the_results": {"notes": ["Optical vibrations at Γ in cm⁻¹, each with the element that has the largest share of its kinetic energy: 56 (×3, 98% Cs), 63 (×3, 100% Cl), 75 (×3, 51% Cs), 114 (×3, 100% Cl), 138 (×3, 47% Cl), 164 (×3, 98% Cl), 182 (×2, 100% Cl), 201 (×3, 48% Na), 255 (×3, 68% Cl), 295 (100% Cl). In a polar crystal these are the transverse frequencies.", "Each element's frequency in cm⁻¹, if one of its atoms moved in every primitive cell, all in step, with the other atoms held, as a root mean square over sites and directions: Cs 58, Na 166, Fe 193 and Cl 161. The root mean square of all the frequencies at Γ, with the three acoustic ones as zero, is 151 cm⁻¹."]}, "run_times": {"this_calculation": ["Our DFT code, r²SCAN+rVV10 finite-difference Γ-point phonons with their ground state (20 atoms, 36 k-points, spin-polarised): 27 min on 16 vCPUs (AMD EPYC)."]}}